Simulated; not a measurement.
{"case": "Sc in place of Ga at the interface of InAs on GaSb(001)", "method": "The results below are calculated by density functional theory, and not measured. Each follows the name of its functional. The learned potential PET-MAD relaxed 54 starting structures. From its lowest and displacements of the best, r²SCAN in our DFT code (PAW, 500 eV, Gaussian smearing of 0.1 eV) relaxed 12 to 0.02 eV/Å on a shifted 3×3 k-mesh, and gave the listed sites' values on 7×7. The cell keeps the clean superlattice's size. HSE06, also in our DFT code, ran on the whole cell at r²SCAN's structures. Its value is its difference from r²SCAN on 2×2, added to r²SCAN's. Taking that on 2×2 with another shift instead moves the energies and shifts that are given by up to 0.01 eV. Band edges are the bulk crystal's in the same functional, placed in the cell by the potential at its atoms. A site has spin only where a moment is given. Nothing has spin–orbit coupling.", "check_against_measurements": "Eight partition energies, of B, P and As between Si or Ge and SiGe and of Be and Zn at junctions on GaAs and InP, were compared with values worked out from measured concentrations, after scaling to the measured alloy where that differed. r²SCAN had the preferred side right in all eight and missed them by 0.05 eV (root mean square), and HSE06 by 0.07 eV, against 0.12 eV for guessing no preference. Arsenic was tested only against Ge, and the values on Si are means over two ordered alloys, of which that with 25% Ge gave P no preference. No measurement tested the segregation energies to the interface itself, the shifts, the offsets, any interstitial, any other dopant or host, or any other sort of junction.", "numerical_checks": "In 13 cases at such junctions, r²SCAN single points in VASP came within 0.02 eV of our DFT code's for one segregation energy each and any shift, and a finer k-mesh moved those by up to 0.02 eV. A longer search found no lower site for that energy. In eight more, with Li, Na, Cu, Br, Tl, Pb, Sc and Cd, r²SCAN in VASP came within 0.03 eV.", "limits": "This is one ordered interface at 0 K, with one dopant atom in each cell. It has no steps, dislocations, vacancies, clusters or second phases, which can dominate a real sample, and nothing tests whether so much of the dopant would dissolve.", "interface": "Calculated figures here are r²SCAN's, unless another method is named. The cell is a coherent (001) superlattice of 32 Å of GaSb and 29 Å of InAs, in the zinc-blende structure, at r²SCAN's lattice constant of GaSb (a = 6.132 Å). The InAs is stretched by 0.4% in the plane. Both interfaces have In–Sb bonds. In r²SCAN the clean cell has no gap on a k-mesh through Γ, so a small shift of the bands can move charge between the layers. The atoms and the period were relaxed in r²SCAN from the ideal lattice's sites. No intermixed or stepped interface was tried, and there are no dislocations.", "definitions": "The segregation energy is that of the cell with Sc on the lowest site found at the interface, less that with it on the lowest found in one side's interior, both in place of Ga. It is negative where the dopant prefers the interface, which reaches from about 5.7 Å under the boundary to 3.2 Å over it. The boundary is the height at which GaSb, below, meets InAs. The energies in sites count from that lowest site at the interface. Every cell is neutral and has one dopant, so in an interior too the dopants form a sheet. Its carriers can pass to the other side, 1 to 2 nm away, so that reference isn't a bulk crystal's at a set Fermi level. The shift is the rise that the dopant gives to the bands of InAs against those of GaSb, from the electrostatic potential at each side's deep atoms, followed along its slope to the boundary. Only one of the cell's two interfaces is doped. An offset is the edge of InAs less that of GaSb. It wasn't tried in place of Sb, In or As or as an interstitial, where it may lie lower.", "warnings": ["There is no value at a lower density, so how far the results are from a lone dopant's is untested."], "dopant_density_in_1e14_per_cm2": 1.33, "segregation_energy_eV": {"from the interior of GaSb": {"r2SCAN": -0.08, "HSE06": -0.07}}, "band_offset_shift_eV": {"r2SCAN": -0.03, "HSE06": -0.03}, "lowest_site_at_the_interface": {"relaxed_in": "r2SCAN", "place": "the second atomic layer of GaSb", "sort": "in place of Ga", "height_over_the_boundary_A": -2.4, "neighbours": "4 Sb at 2.78 to 2.80 Å", "replaces_atom": 77}, "band_offsets_eV": {"r2SCAN": {"clean": {"valence": -0.4, "conduction": -0.77}, "doped": {"valence": -0.43, "conduction": -0.8}}, "HSE06": {"clean": {"valence": -0.42, "conduction": -0.87}, "doped": {"valence": -0.45, "conduction": -0.9}}}, "sites": [{"relaxed_in": "r2SCAN", "place": "the interior of GaSb", "sort": "in place of Ga", "height_over_the_boundary_A": -17.7, "neighbours": "4 Sb at 2.80 Å", "replaces_atom": 37, "counts_as_the_interface": false, "energy_eV": {"r2SCAN": 0.08, "HSE06": 0.07}}, {"relaxed_in": "r2SCAN", "place": "the eighth atomic layer of GaSb", "sort": "in place of Ga", "height_over_the_boundary_A": -11.6, "neighbours": "4 Sb at 2.80 Å", "replaces_atom": 53, "counts_as_the_interface": false, "energy_eV": {"r2SCAN": 0.08}}, {"relaxed_in": "r2SCAN", "place": "the fourth atomic layer of GaSb", "sort": "in place of Ga", "height_over_the_boundary_A": -5.5, "neighbours": "4 Sb at 2.80 Å", "replaces_atom": 69, "counts_as_the_interface": true, "energy_eV": {"r2SCAN": 0.09, "HSE06": 0.08}, "band_offset_shift_eV": {"r2SCAN": -0.01, "HSE06": -0.01}}, {"relaxed_in": "r2SCAN", "place": "the second atomic layer of GaSb", "sort": "in place of Ga", "height_over_the_boundary_A": -2.4, "neighbours": "4 Sb at 2.78 to 2.80 Å", "replaces_atom": 77, "counts_as_the_interface": true, "energy_eV": {"r2SCAN": 0.0, "HSE06": 0.0}, "band_offset_shift_eV": {"r2SCAN": -0.03, "HSE06": -0.03}}], "change_in_an_electrons_potential_energy": {"about": "In r²SCAN, with the dopant on that lowest site: the median over the other atoms in slices of 4 Å, against the deep atoms of GaSb.", "height_over_the_boundary_A": [-30, -26, -22, -18, -14, -10, -6, -2, 2, 6, 10, 14, 18, 22, 26, 28], "eV": [-0.01, -0.01, 0.0, 0.0, 0.0, 0.0, 0.01, 0.0, -0.01, -0.01, -0.02, -0.02, -0.01, -0.01, -0.01, -0.01]}, "structures": {"about": "Cartesian positions in Å, both relaxed in r²SCAN. The doped one has the lowest site at the interface, and began from PET-MAD's relaxed structure. Atoms count from 1.", "cell": [[8.672, 0.0, 0.0], [0.0, 8.672, 0.0], [0.0, 0.0, 61.5355]], "boundary_z": 32.34, "clean": ["Sb -0.001 2.169 0.822", "Sb -0.002 6.504 0.822", "Sb 4.335 2.169 0.822", "Sb 4.335 6.505 0.823", "Ga -0.002 0.000 2.342", "Ga -0.001 4.337 2.342", "Ga 4.335 0.001 2.343", "Ga 4.334 4.337 2.342", "Sb 2.166 0.001 3.878", "Sb 2.167 4.337 3.879", "Sb 6.503 0.001 3.879", "Sb 6.503 4.337 3.878", "Ga 2.166 2.169 5.411", "Ga 2.167 6.505 5.411", "Ga 6.503 2.169 5.411", "Ga 6.502 6.505 5.411", "Sb -0.001 2.169 6.945", "Sb -0.001 6.505 6.944", "Sb 4.335 2.169 6.944", "Sb 4.335 6.505 6.945", "Ga -0.001 0.001 8.478", "Ga -0.001 4.337 8.478", "Ga 4.335 0.001 8.478", "Ga 4.335 4.337 8.478", "Sb 2.167 0.001 10.011", "Sb 2.167 4.337 10.012", "Sb 6.503 0.001 10.012", "Sb 6.503 4.337 10.011", "Ga 2.167 2.169 11.545", "Ga 2.167 6.505 11.545", "Ga 6.503 2.169 11.545", "Ga 6.503 6.505 11.545", "Sb -0.001 2.169 13.078", "Sb -0.001 6.505 13.078", "Sb 4.335 2.169 13.078", "Sb 4.335 6.505 13.078", "Ga -0.001 0.001 14.612", "Ga -0.001 4.337 14.612", "Ga 4.335 0.001 14.612", "Ga 4.335 4.337 14.612", "Sb 2.167 0.001 16.145", "Sb 2.167 4.337 16.145", "Sb 6.503 0.001 16.145", "Sb 6.503 4.336 16.145", "Ga 2.167 2.169 17.678", "Ga 2.167 6.505 17.678", "Ga 6.503 2.168 17.679", "Ga 6.503 6.504 17.678", "Sb 0.000 2.168 19.212", "Sb -0.001 6.504 19.212", "Sb 4.335 2.168 19.212", "Sb 4.335 6.504 19.212", "Ga 0.000 0.000 20.745", "Ga 0.000 4.336 20.745", "Ga 4.336 0.000 20.745", "Ga 4.336 4.336 20.745", "Sb 2.168 0.000 22.279", "Sb 2.168 4.336 22.279", "Sb 6.504 0.000 22.279", "Sb 6.504 4.336 22.279", "Ga 2.168 2.168 23.812", "Ga 2.168 6.504 23.812", "Ga 6.504 2.168 23.812", "Ga 6.504 6.504 23.812", "Sb 0.000 2.168 25.345", "Sb 0.000 6.504 25.345", "Sb 4.336 2.168 25.345", "Sb 4.336 6.504 25.345", "Ga 0.000 0.000 26.879", "Ga 0.000 4.336 26.879", "Ga 4.336 0.000 26.879", "Ga 4.336 4.336 26.879", "Sb 2.168 0.000 28.411", "Sb 2.168 4.336 28.412", "Sb 6.504 0.000 28.412", "Sb 6.504 4.336 28.412", "Ga 2.168 2.168 29.947", "Ga 2.168 6.504 29.948", "Ga 6.504 2.168 29.948", "Ga 6.504 6.504 29.948", "Sb 0.000 2.168 31.468", "Sb 0.000 6.504 31.467", "Sb 4.336 2.168 31.467", "Sb 4.336 6.504 31.468", "In 0.000 0.000 33.227", "In 0.000 4.336 33.226", "In 4.336 0.000 33.226", "In 4.335 4.336 33.227", "As 2.168 0.000 34.748", "As 2.167 4.336 34.749", "As 6.504 0.000 34.748", "As 6.504 4.336 34.748", "In 2.168 2.168 36.273", "In 2.168 6.504 36.273", "In 6.504 2.168 36.272", "In 6.503 6.504 36.273", "As -0.001 2.168 37.792", "As 0.000 6.504 37.792", "As 4.336 2.167 37.792", "As 4.336 6.504 37.792", "In 0.000 0.000 39.313", "In -0.001 4.336 39.313", "In 4.336 0.000 39.313", "In 4.336 4.335 39.313", "As 2.168 0.000 40.833", "As 2.168 4.335 40.833", "As 6.504 0.000 40.833", "As 6.503 4.336 40.833", "In 2.168 2.168 42.353", "In 2.168 6.503 42.353", "In 6.504 2.168 42.353", "In 6.504 6.504 42.353", "As 0.000 2.167 43.873", "As 0.000 6.503 43.873", "As 4.336 2.168 43.873", "As 4.336 6.504 43.873", "In 0.000 -0.001 45.393", "In 0.000 4.335 45.392", "In 4.336 0.000 45.393", "In 4.336 4.336 45.393", "As 2.168 0.000 46.912", "As 2.168 4.336 46.913", "As 6.504 0.000 46.913", "As 6.504 4.335 46.912", "In 2.168 2.168 48.432", "In 2.168 6.504 48.433", "In 6.504 2.168 48.433", "In 6.504 6.503 48.432", "As 0.000 2.167 49.952", "As -0.001 6.504 49.952", "As 4.336 2.168 49.952", "As 4.336 6.504 49.953", "In 0.000 -0.001 51.473", "In 0.000 4.336 51.472", "In 4.336 0.000 51.472", "In 4.335 4.336 51.473", "As 2.168 0.000 52.992", "As 2.167 4.336 52.993", "As 6.503 0.000 52.992", "As 6.504 4.336 52.992", "In 2.167 2.167 54.512", "In 2.168 6.504 54.512", "In 6.504 2.168 54.512", "In 6.503 6.504 54.512", "As -0.001 2.168 56.033", "As -0.001 6.504 56.033", "As 4.335 2.168 56.033", "As 4.335 6.504 56.033", "In -0.001 -0.001 57.552", "In -0.001 4.336 57.552", "In 4.335 0.000 57.552", "In 4.334 4.336 57.552", "As 2.167 0.000 59.077", "As 2.167 4.336 59.078", "As 6.503 0.000 59.077", "As 6.503 4.336 59.076", "In 2.167 2.168 60.599", "In 2.167 6.504 60.599", "In 6.503 2.168 60.599", "In 6.502 6.503 60.598"], "doped": ["Sb -0.043 2.184 0.733", "Sb -0.043 6.520 0.733", "Sb 4.293 2.184 0.733", "Sb 4.293 6.520 0.733", "Ga -0.042 0.016 2.250", "Ga -0.042 4.352 2.250", "Ga 4.294 0.016 2.250", "Ga 4.294 4.352 2.250", "Sb 2.126 0.015 3.782", "Sb 2.126 4.352 3.782", "Sb 6.462 0.015 3.783", "Sb 6.462 4.351 3.783", "Ga 2.127 2.183 5.312", "Ga 2.127 6.519 5.312", "Ga 6.463 2.183 5.312", "Ga 6.463 6.519 5.313", "Sb -0.041 2.183 6.842", "Sb -0.041 6.519 6.843", "Sb 4.295 2.183 6.842", "Sb 4.295 6.519 6.843", "Ga -0.040 0.016 8.373", "Ga -0.040 4.351 8.373", "Ga 4.295 0.016 8.373", "Ga 4.295 4.351 8.373", "Sb 2.128 0.016 9.903", "Sb 2.128 4.351 9.903", "Sb 6.464 0.016 9.902", "Sb 6.464 4.351 9.902", "Ga 2.128 2.183 11.435", "Ga 2.128 6.519 11.433", "Ga 6.464 2.183 11.433", "Ga 6.464 6.519 11.430", "Sb -0.040 2.183 12.964", "Sb -0.041 6.519 12.961", "Sb 4.297 2.183 12.964", "Sb 4.298 6.519 12.961", "Ga -0.041 0.014 14.493", "Ga -0.040 4.353 14.493", "Ga 4.299 0.014 14.493", "Ga 4.299 4.353 14.493", "Sb 2.129 0.012 16.020", "Sb 2.130 4.354 16.020", "Sb 6.465 0.014 16.027", "Sb 6.466 4.353 16.027", "Ga 2.131 2.183 17.542", "Ga 2.130 6.519 17.556", "Ga 6.466 2.183 17.556", "Ga 6.466 6.519 17.561", "Sb -0.030 2.184 19.077", "Sb -0.035 6.519 19.090", "Sb 4.292 2.183 19.078", "Sb 4.296 6.519 19.090", "Ga -0.028 0.022 20.614", "Ga -0.028 4.345 20.614", "Ga 4.293 0.020 20.615", "Ga 4.292 4.345 20.615", "Sb 2.132 0.020 22.158", "Sb 2.132 4.349 22.159", "Sb 6.469 0.032 22.131", "Sb 6.469 4.333 22.129", "Ga 2.136 2.184 23.700", "Ga 2.133 6.521 23.690", "Ga 6.471 2.183 23.690", "Ga 6.472 6.517 23.618", "Sb -0.038 2.185 25.231", "Sb -0.070 6.517 25.178", "Sb 4.310 2.189 25.231", "Sb 4.338 6.523 25.172", "Ga -0.061 -0.012 26.734", "Ga -0.061 4.378 26.741", "Ga 4.335 -0.010 26.730", "Ga 4.327 4.388 26.734", "Sb 2.140 -0.067 28.203", "Sb 2.137 4.422 28.214", "Sb 6.472 0.017 28.322", "Sb 6.466 4.352 28.322", "Sc 2.126 2.173 29.888", "Ga 2.133 6.518 29.832", "Ga 6.459 2.184 29.886", "Ga 6.469 6.520 29.865", "Sb -0.133 2.188 31.510", "Sb -0.029 6.524 31.385", "Sb 4.382 2.191 31.512", "Sb 4.295 6.522 31.385", "In -0.073 -0.015 33.203", "In -0.072 4.393 33.203", "In 4.313 -0.016 33.200", "In 4.319 4.393 33.206", "As 2.121 0.012 34.696", "As 2.121 4.361 34.695", "As 6.456 -0.015 34.748", "As 6.459 4.388 34.752", "In 2.117 2.187 36.216", "In 2.113 6.522 36.229", "In 6.455 2.185 36.227", "In 6.445 6.524 36.299", "As -0.047 2.186 37.743", "As -0.039 6.522 37.772", "As 4.282 2.186 37.743", "As 4.261 6.523 37.775", "In -0.046 0.026 39.275", "In -0.051 4.346 39.275", "In 4.279 0.028 39.276", "In 4.275 4.345 39.276", "As 2.116 0.024 40.797", "As 2.112 4.348 40.797", "As 6.453 0.021 40.786", "As 6.448 4.351 40.786", "In 2.116 2.186 42.319", "In 2.116 6.522 42.306", "In 6.453 2.186 42.307", "In 6.452 6.522 42.301", "As -0.054 2.186 43.828", "As -0.053 6.522 43.821", "As 4.288 2.186 43.827", "As 4.286 6.522 43.821", "In -0.051 0.016 45.341", "In -0.051 4.356 45.341", "In 4.288 0.016 45.341", "In 4.288 4.356 45.341", "As 2.119 0.017 46.856", "As 2.119 4.355 46.856", "As 6.455 0.017 46.858", "As 6.455 4.355 46.859", "In 2.120 2.186 48.372", "In 2.120 6.522 48.374", "In 6.456 2.186 48.374", "In 6.456 6.522 48.376", "As -0.047 2.187 49.889", "As -0.047 6.523 49.891", "As 4.288 2.187 49.889", "As 4.288 6.523 49.891", "In -0.046 0.019 51.407", "In -0.046 4.354 51.407", "In 4.290 0.019 51.407", "In 4.290 4.354 51.407", "As 2.122 0.019 52.923", "As 2.122 4.355 52.923", "As 6.458 0.019 52.923", "As 6.458 4.355 52.923", "In 2.123 2.187 54.440", "In 2.123 6.523 54.440", "In 6.459 2.187 54.440", "In 6.459 6.523 54.439", "As -0.045 2.187 55.957", "As -0.045 6.523 55.957", "As 4.291 2.187 55.957", "As 4.291 6.523 55.957", "In -0.044 0.019 57.473", "In -0.044 4.355 57.473", "In 4.292 0.019 57.473", "In 4.292 4.355 57.473", "As 2.124 0.018 58.994", "As 2.124 4.354 58.994", "As 6.460 0.018 58.994", "As 6.460 4.354 58.994", "In 2.125 2.186 60.513", "In 2.125 6.522 60.513", "In 6.461 2.186 60.513", "In 6.461 6.522 60.513"]}, "run_times": ["r²SCAN relaxation in our DFT code, 13 runs (160 atoms): 425 to 940 s each on 16 vCPUs (AMD EPYC, Intel Xeon).", "search of the dopant's sites with the learned potential PET-MAD (160 atoms): 125 s on 16 vCPUs (Intel Xeon).", "r²SCAN single point in our DFT code, 5 runs (160 atoms): 443 to 895 s each on 60 vCPUs (AMD EPYC, Intel Xeon).", "HSE06 single point in our DFT code, 8 runs (160 atoms): 130 to 508 s each on 60 vCPUs (AMD EPYC, Intel Xeon).", "r²SCAN single point in our DFT code, 8 runs (160 atoms): 92 to 162 s each on 16 vCPUs (AMD EPYC).", "r²SCAN band edges of a bulk crystal in our DFT code, 4 runs (2 atoms): 5 to 9 s each on 16 vCPUs (AMD EPYC).", "HSE06 band edges of a bulk crystal in our DFT code, 2 runs (2 atoms): 11 to 12 s each on 16 vCPUs (AMD EPYC)."]}